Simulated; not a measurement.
{"formula": "CuInO2", "space_group": "R-3m", "property": "relaxed structure and ground state", "method": {"name": "optB86b-vdW", "program": "VASP 6.6.1", "in_general": "The crystal is relaxed with density functional theory in VASP, a plane-wave PAW code, using optB86b-vdW, a nonlocal van der Waals functional, with spin. DFT starts from a learned potential's guess (PET-MAD or PET-OMat) where that lies near the starting structure, and from the starting structure too where the guess goes far. A few collinear magnetic orders are tried wherever a moment survives, and the relaxation keeps the starting symmetry unless such an order lowers it. All this is at 0 K, for perfectly ordered crystals, without zero-point energy, spin–orbit coupling or a Hubbard U. VASP gives the energies, forces and stresses, and our own optimiser moves the atoms and the cell, with the stress corrected for the finite cutoff."}, "values": {"volume_Å3_per_atom": 13.89, "density_g_per_cm3": 6.29, "formation_energy_eV_per_atom": -1.244, "band_gap_eV": 0.37, "least_direct_gap_eV": 0.71, "magnetic_order": "none"}, "structure": {"cell": {"a": 3.322, "c": 17.441}, "sites": [["Cu", "3a", 0, 0, 0], ["In", "3b", 0, 0, 0.5], ["O", "6c", 0, 0, 0.1055]], "relaxed_in": "optB86b-vdW", "starting_structure": "a measured one from the Crystallography Open Database", "before_relaxation": {"space_group": "R-3m", "cell": {"a": 3.292, "c": 17.388}, "sites": [["Cu", "3a", 0, 0, 0], ["In", "3b", 0, 0, 0.5], ["O", "6c", 0, 0, 0.1061]]}}, "measured": ["Measured at an unlisted temperature: a = 3.292 Å and c = 17.388 Å (Shimode et al., Journal of Solid State Chemistry 151, 16, 2000; COD 1521924). The relaxed volume is 2.1% larger. In the measured cell, the relaxed fractional coordinates put every atom within 0.01 Å of its measured place."], "notes_on_the_results": {"notes": ["Relaxed CuInO₂: space group R-3m, 4 atoms in the primitive cell, 13.89 Å³ per atom, 6.29 g/cm³", "Neighbours: Cu has 2 O at 1.84 Å (180° apart). In has 6 O at 2.19 Å [InO₆ octahedron, angles 82 to 98°]. O has 1 Cu at 1.84 Å and 3 In at 2.19 Å. The shortest Cu–Cu distance is 3.32 Å, In–In 3.32 Å and Cu–In 3.48 Å.", "Formation energy: −1.244 eV per atom, from fcc Cu (space group Fm-3m), tetragonal In (space group I4/mmm) and O₂ molecules.", "Magnetism: no moments. No lower state came from starting with parallel or opposed spins.", "Band gap (optB86b-vdW): 0.37 eV, indirect, from a point near k = (0.31, 0.31, 1.5) to Γ. The least direct gap is 0.71 eV, at Γ. Here k is in the reciprocal axes of the conventional cell."]}, "run_times": {"this_calculation": ["VASP, optB86b-vdW single point, 6 runs: from 14 s (4 atoms, 200 k-points, light settings) to 51 s (8 atoms, 100 k-points, spin-polarised, light settings) on 16 vCPUs, summing to 2.5 min.", "The learned potential PET-OMat, finite-difference Hessian to precondition DFT's relaxation (4 atoms): 8 s on 4 vCPUs (AMD EPYC).", "VASP, optB86b-vdW relaxation (4 atoms, 196 k-points, 3 steps): 54 s on 16 vCPUs (Intel Xeon).", "VASP, optB86b-vdW single point with band energies (4 atoms, 400 k-points, bands at 241 k-points): 60 s on 16 vCPUs (AMD EPYC).", "Together these used 72 vCPU-minutes."]}}